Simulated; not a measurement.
{"step": "SiH2N(CH3)2* → N(CH3)2* + SiH2*", "face": "TiSi(210)", "about": "Part of a network of reactions for the thermal atomic layer deposition of TiSi on itself. The slab was cut from the crystal at rev-vdW-DF2's lattice (a = 6.520, b = 3.632, c = 4.994 Å), and is 8.2 Å thick, with its lowest 56% of atoms held and Si outermost. In rev-vdW-DF2 it had the lowest surface energy of 38 endings of 9 low-index faces that aren't polar, each in its smallest cell, at chemical potentials midway between those of the film's equilibria with its two neighbouring solids. In rev-vdW-DF2's tests of this slab with Cl, CO and an adatom, a finer k-mesh than the energies' moved an energy of adsorption by up to 0.005 eV (0.3%), a wider cell (where the site was the same) by 0.006 eV (0.4%), and more held layers by 0.03 eV (1.6%), where the percentages are of those energies' mean size.", "method": "Plane-wave PAW DFT in our DFT code. rev-vdW-DF2 made the structures and vibrations, from starts that learned potentials proposed, and r²SCAN+rVV10, optB88-vdW and RPBE are single points on those structures. optB88-vdW is close kin to rev-vdW-DF2, so their agreement shows little, and RPBE has no dispersion, so it binds large fragments too weakly. A star marks what is adsorbed. Each fragment is alone in its cell on a clean face, where a film that grows is crowded and rough. Energies are electronic, with no zero-point energy unless they say so. The slab is Ti32Si32, with its lowest 36 atoms held, in a cell of 0.97 nm² by 25 Å, with a dipole correction. Its k-mesh is 2×2 shifted for structures and 3×3 shifted for energies, which are extrapolated from a Gaussian smearing of 0.2 eV. Each energy had a search for lower electronic states. rev-vdW-DF2's also tested for a magnet, and the other methods have spin only where it found one. Wavenumbers are with the slab held still, so by the reduced mass the stretch of a bond to one of its atoms is too low, by up to about half where that atom is much the lighter. Reactants and products are each at their lowest found, and apart, from runs that aren't among those timed here. Atoms count as bonded within 1.22 times the sum of their covalent radii plus 0.1 Å, and hollows of different stacking aren't told apart.", "search": "The learned potential PET-MAD began 18 scans and 40 guesses with the bonds half made, and refined the lowest, which it also tried at 24 other places. Another learned potential climbed from 32 copies of the lowest tops. DFT tried 3 of the lowest paths, and a lower one may exist. Moves between sites and conformers are taken to be faster than the step. One calculator jumped between all these structures, which is the likely cause of any warning on its trajectory's energy.", "known_errors": ["Against 15 barriers of small molecules on Ru, Rh, Ir and NiAl, derived from measurements (three are those of functionals that match molecular beams, one of them RPBE), the mean absolute error was 0.41 eV (46% of the mean size) in rev-vdW-DF2, 0.50 (55%) in r²SCAN+rVV10, 0.35 (39%) in optB88-vdW and 0.16 (18%) in RPBE. On average rev-vdW-DF2 put the 7 from the gas 0.56 eV (77%) too low, the 5 splittings on the surface 0.29 eV (31%) too low and the 3 recombinations 0.28 eV (22%) too high. In rev-vdW-DF2, 29 differences between them of over 0.2 eV (0.87 on average) were 58% off, and 86% had the right sign. So rev-vdW-DF2 missed our pass mark (0.2 eV and 25%, with differences under 50% off and 85% right in sign). RPBE met it. Trends between faces are barely tested. No measured case had a halogen, a precursor or a large ligand, or was on Mo or a silicide.", "A random 162 steps were searched again on PET-MAD alone, about three times as hard and from another seed. In rev-vdW-DF2 its top was over 0.1 eV lower (about 14% of a typical barrier) in 24, and that much higher in 11. Only 10 of the lower ones were converged saddles that lead to the products, and those were at most 0.5 eV lower.", "As a test of the program alone, VASP made r²SCAN+rVV10 single points on the same structures for 1099 steps of smaller fragments without spin. Its barriers differed from our DFT code's by a mean 0.004 eV (0.6% of their mean size), and by at most 0.03."], "outcome": "The top is a saddle that was converged on DFT's forces, with a negative curvature along its mode. DFT relaxations from its two sides gave the structures before and after it. Those could stop at 0.05 eV/Å, so either may be a shelf and no true minimum.", "top_above_the_reactants_eV": {"rev-vdW-DF2": 0.81, "r²SCAN+rVV10": 1.0, "optB88-vdW": 0.81, "RPBE": 0.77, "range": "0.23 eV, 27% of their mean size (0.19 eV without RPBE)"}, "reaction_energy_eV": {"rev-vdW-DF2": 0.42, "r²SCAN+rVV10": 0.51, "optB88-vdW": 0.45, "RPBE": 0.43, "range": "0.09 eV, 20% of their mean size (0.09 eV without RPBE)", "signs": "agree"}, "rates": {"about": "By transition-state theory, at kT/h over the highest in free energy of the top and the two sides, with no tunnelling, diffusion or count of equivalent paths. Where two fragments meet, a constant is per site, and is to be multiplied by both coverages. The adsorbate's atoms vibrate harmonically on a rigid slab, with imaginary modes and those under 50 cm⁻¹ raised to that, which understates the entropy of what is loosely bound.", "°C": [200, 300, 400], "forward": {"rev-vdW-DF2_zero_point_change_to_the_top_eV": -0.08, "rev-vdW-DF2_prefactor_over_the_top_at_300_°C_per_s": "2.7e+13", "log10_rate_constant_per_s": {"rev-vdW-DF2": [5.6, 7.0, 8.0], "r²SCAN+rVV10": [3.6, 5.4, 6.6], "optB88-vdW": [5.6, 7.0, 8.0], "RPBE": [6.0, 7.4, 8.3], "range": [2.4, 2.0, 1.7], "range_without_RPBE": [2.0, 1.6, 1.4]}}, "backward": {"rev-vdW-DF2_zero_point_change_to_the_top_eV": -0.03, "rev-vdW-DF2_prefactor_over_the_top_at_300_°C_per_s": "1.5e+13", "log10_rate_constant_per_s": {"rev-vdW-DF2": [9.3, 10.0, 10.5], "r²SCAN+rVV10": [8.3, 9.1, 9.8], "optB88-vdW": [9.6, 10.3, 10.7], "RPBE": [9.8, 10.4, 10.9], "range": [1.5, 1.3, 1.1], "range_without_RPBE": [1.3, 1.2, 0.9]}}}, "in_rev-vdW-DF2": {"apart": {"SiH2N(CH3)2*": "N to 1 Ti; Si to 1 Si and 2 Ti; H to 1 Ti", "N(CH3)2*": "N to 1 Si and 1 Ti", "SiH2*": "Si to 1 Si and 2 Ti; H to 1 Ti"}, "along_the_path": {"before": {"eV_against_the_top_on_the_structures_mesh": -0.62, "parting_N5–Si10_Å": 1.88, "bonded": "N to 1 Ti; Si to 1 Si and 3 Ti; H to 1 Ti"}, "top": {"eV_against_the_top_on_the_structures_mesh": 0.0, "parting_N5–Si10_Å": 2.82, "bonded": "N to 1 Ti; Si to 2 Si and 2 Ti; H to 1 Ti"}, "after": {"eV_against_the_top_on_the_structures_mesh": -0.15, "parting_N5–Si10_Å": 3.95, "bonded": "N to 1 Ti; Si to 1 Si and 2 Ti; H to 1 Ti"}}, "at_the_top": {"bonds_to_the_slab_Å": {"N5–Ti(s)": [1.98], "Si10–Ti(s)": [2.41, 2.78], "Si10–Si(s)": [2.77, 2.78], "H12–Ti(s)": [1.95]}, "own_bonds_Å": {"C1–N5": 1.46, "N5–C6": 1.46, "Si10–H11": 1.51, "Si10–H12": 1.61}, "bader_charge_e": -0.75, "bader_charges_e": {"C1": 0.31, "N5": -1.1, "C6": 0.32, "Si10": 0.98}, "work_function_eV": {"clean": 4.59, "with_it": 4.13}, "d_band_centre_of_the_bonded_atoms_when_clean_eV": 1.03, "largest_move_of_a_slab_atom_Å": 0.45, "wavenumbers_cm-1": "75i 76 90 106 144 190 197 220 265 302 334 451 504 525 630 914 1018 1050 1098 1107 1205 1222 1375 1398 1411 1424 1430 1441 1532 2056 2863 2875 2908 2918 2973 3007", "structure_Å": "C1 0.00 0.00 2.92; H2 0.99 0.04 2.46; H3 -0.11 -0.99 3.41; H4 -0.05 0.77 3.71; N5 -1.06 0.20 1.94; C6 -2.36 0.11 2.60; H7 -2.42 0.82 3.44; H8 -2.52 -0.91 3.00; H9 -3.18 0.34 1.90; Si10 -0.92 2.94 1.29; H11 -0.69 2.88 2.78; H12 -2.41 3.55 1.47; Ti(s) -0.60 0.00 0.02; Si(s) -2.21 1.76 -0.85; Ti(s) 0.14 2.99 -0.87; Ti(s) -2.77 4.30 -0.29; Si(s) -0.47 5.37 0.01"}}, "run_times": ["a search for a fragment's poses with the learned potential PET-MAD (76 atoms): 444 s on 16 vCPUs (AMD EPYC).", "a search for a step's saddles with the learned potential PET-MAD (76 atoms): 555 s on 16 vCPUs (Intel Xeon).", "rev-vdW-DF2 search for a saddle and its ends in our DFT code, with the learned potential PET-MAD choosing the steps (76 atoms): 1,461 s on 16 vCPUs (Intel Xeon).", "rev-vdW-DF2 relaxation of a slab in our DFT code (64 atoms): 52 s on 16 vCPUs (Intel Xeon).", "rev-vdW-DF2 single point on a slab in our DFT code, with a search for lower electronic states, 3 runs (64 to 76 atoms): 60 to 678 s each on 16 vCPUs (AMD EPYC, Intel Xeon).", "r²SCAN+rVV10 single point on a slab in our DFT code, with a search for lower electronic states, 2 runs (64 to 76 atoms): 319 to 346 s each on 16 vCPUs (Intel Xeon).", "optB88-vdW single point on a slab in our DFT code, with a search for lower electronic states, 2 runs (64 to 76 atoms): 72 to 134 s each on 16 vCPUs (Intel Xeon).", "RPBE single point on a slab in our DFT code, with a search for lower electronic states, 2 runs (64 to 76 atoms): 32 to 44 s each on 16 vCPUs (Intel Xeon).", "searches for saddles and their ends with a learned potential, and not DFT (76 atoms): 25 s on one shared H100.", "rev-vdW-DF2 force constants of an adsorbate by finite differences in our DFT code, 2 runs (76 atoms): 433 to 1,330 s each on 16 vCPUs (AMD EPYC, Intel Xeon)."]}